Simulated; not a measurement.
{"material": "amorphous Dy₀.₇Hf₀.₃O₁.₆₅ on monolayer MoS₂", "family": "amorphous insulators on monolayer channels", "design": {"channel": "MoS2", "host": "Dy", "guest": "Hf", "share": 0.3, "nitrogen": 0}, "what": "one cell of amorphous Dy₀.₇Hf₀.₃O₁.₆₅", "formula": "Dy26Hf11O61", "method": "Quenched from the melt with the learned potential PET-MAD, which also gave the vibrations, and relaxed with its cell in r²SCAN (our DFT code). The gap with vibrations is from one snapshot, so its difference from the gap at rest is noisy. A gap is at Γ. It passes over one filled level for every 20 anions, and up to as many empty ones that are spread over fewer than ten atoms. The optical permittivity is from r²SCAN in VASP.", "check_against_measurements": {"summary": "This method failed its check, against 20 barriers for holes by photoemission on MoS₂ and WS₂ of one or more layers. A change of insulator was 1.31 eV off (root mean square), where 0.5 was allowed and predicting no change gives 1.28. The values were 1.0 eV off, and the worst, one each of TiO₂ and ZnO, 2.5 eV. Three changes of channel on silica were 0.95 eV off, against 0.57. Six conduction edges by internal photoemission were from 0.4 eV too low to 1.4 eV too high. These figures are from before hydrogen was tethered to the anions in the melt. The channel's gap, which the barrier for electrons subtracts, is unchecked, as are the density, the permittivity and the bonds.", "properties": {}}, "known_limit": "Where our DFT code holds a lanthanide's 4f shell in the core, it uses pslibrary's PAW files with an added f projector. That projector was set by agreement with VASP, so a repeat in VASP isn't wholly independent.", "caveats": ["The learned potential treated Dy as Y. DFT has Dy with its 4f shell in the core, so the edges leave out any 4f levels.", "By our own rule, a cell is partly crystallised if its cations' strongest Bragg peak is over half a perfect crystal's. Glassy ones have 0.15 to 0.4 of it, and some lie between.", "The hybrid's gaps of these glasses can miss those of real films by about 2 eV either way. Silica's is 9.9 eV against a measured 8.9 (Afanas'ev and Stesmans, 2000)."], "quench_ps": 13.8, "partly_crystallised": false, "density_g_cm3": 8.514, "optical_permittivity_zz": 3.959, "gap_ev": {"r2scan": 4.337, "hse06": 5.323, "dielectric_dependent_pbe0": 6.087, "dielectric_dependent_pbe0_with_vibrations": 5.843}, "cations": {"Dy": {"anions_around": 6.5, "median_bond_angstrom": 2.299}, "Hf": {"anions_around": 5.909, "median_bond_angstrom": 2.072}}, "largest_force_left_ev_angstrom": 0.019, "structure_from_learned_potential": {"lattice_angstrom": [[11.208, 0.0, 0.0], [0.0, 11.208, 0.0], [0.0, 0.0, 11.208]], "sites_fractional": [["Dy", 0.409, 0.9577, 0.0799], ["Dy", 0.1142, 0.4613, 0.2684], ["Dy", 0.2058, 0.8079, 0.813], ["Hf", 0.0103, 0.6557, 0.576], ["Hf", 0.4698, 0.7848, 0.3055], ["O", 0.584, 0.1209, 0.4259], ["O", 0.7673, 0.2526, 0.9293], ["Dy", 0.8163, 0.4382, 0.8104], ["O", 0.8094, 0.083, 0.7056], ["O", 0.24, 0.4987, 0.4306], ["O", 0.5083, 0.6488, 0.1998], ["O", 0.5473, 0.8734, 0.4465], ["O", 0.2612, 0.5681, 0.1851], ["Dy", 0.4534, 0.0166, 0.5316], ["O", 0.5886, 0.627, 0.6564], ["O", 0.8428, 0.9787, 0.9248], ["O", 0.7559, 0.8405, 0.6872], ["O", 0.0473, 0.8372, 0.2374], ["Hf", 0.8926, 0.931, 0.608], ["O", 0.5557, 0.4106, 0.3981], ["Hf", 0.8255, 0.4439, 0.3856], ["O", 0.5647, 0.885, 0.1822], ["Dy", 0.398, 0.0853, 0.8263], ["O", 0.3257, 0.814, 0.9687], ["Dy", 0.8989, 0.7858, 0.8835], ["O", 0.4262, 0.1033, 0.2098], ["Dy", 0.1765, 0.7309, 0.1009], ["Dy", 0.6877, 0.7387, 0.5257], ["O", 0.3132, 0.8474, 0.249], ["O", 0.026, 0.6005, 0.1697], ["O", 0.4859, 0.2565, 0.8713], ["O", 0.0568, 0.0978, 0.779], ["O", 0.0644, 0.8458, 0.9712], ["O", 0.2857, 0.2195, 0.7022], ["O", 0.5506, 0.0487, 0.692], ["Hf", 0.859, 0.2481, 0.1278], ["Dy", 0.6927, 0.9814, 0.3194], ["O", 0.273, 0.1023, 0.9987], ["O", 0.4597, 0.3903, 0.1338], ["O", 0.9275, 0.5398, 0.677], ["Dy", 0.6799, 0.1923, 0.5902], ["O", 0.8086, 0.2837, 0.4683], ["O", 0.6364, 0.7739, 0.9095], ["O", 0.9721, 0.5482, 0.4157], ["Dy", 0.2509, 0.18, 0.1973], ["Dy", 0.5977, 0.359, 0.001], ["Dy", 0.1637, 0.9157, 0.3773], ["Dy", 0.1424, 0.2297, 0.9265], ["O", 0.0978, 0.0752, 0.265], ["O", 0.2413, 0.3849, 0.8552], ["Dy", 0.9592, 0.1573, 0.4039], ["O", 0.2756, 0.051, 0.4796], ["O", 0.9297, 0.5932, 0.9016], ["O", 0.6857, 0.3773, 0.6818], ["O", 0.3312, 0.3038, 0.3266], ["O", 0.8479, 0.7483, 0.0861], ["Dy", 0.0851, 0.5029, 0.8142], ["Dy", 0.4942, 0.6749, 0.8146], ["Hf", 0.8941, 0.1471, 0.8524], ["O", 0.7251, 0.5498, 0.4858], ["O", 0.4614, 0.4941, 0.8822], ["O", 0.9456, 0.321, 0.278], ["O", 0.8935, 0.7767, 0.498], ["O", 0.9825, 0.1504, 0.0216], ["Dy", 0.5292, 0.2496, 0.2817], ["Hf", 0.1635, 0.0955, 0.6307], ["Dy", 0.9054, 0.714, 0.2959], ["Hf", 0.8787, 0.5499, 0.0709], ["O", 0.2713, 0.9755, 0.7201], ["O", 0.1831, 0.3367, 0.1011], ["O", 0.7943, 0.5417, 0.2355], ["O", 0.0068, 0.8025, 0.7094], ["O", 0.1109, 0.2364, 0.5176], ["O", 0.3553, 0.7392, 0.6941], ["O", 0.7139, 0.5193, 0.9844], ["O", 0.8438, 0.0789, 0.2202], ["O", 0.0434, 0.9998, 0.5267], ["Dy", 0.6559, 0.7249, 0.0987], ["Dy", 0.2874, 0.3242, 0.5095], ["Dy", 0.4115, 0.5046, 0.2976], ["Hf", 0.3992, 0.3612, 0.7631], ["O", 0.5248, 0.0065, 0.9407], ["O", 0.8109, 0.0173, 0.473], ["O", 0.4873, 0.293, 0.6035], ["O", 0.1585, 0.5984, 0.6673], ["O", 0.9773, 0.3201, 0.8193], ["O", 0.1907, 0.616, 0.9355], ["Dy", 0.6672, 0.9566, 0.8273], ["Dy", 0.9767, 0.9709, 0.1088], ["O", 0.3886, 0.4878, 0.6245], ["Dy", 0.3097, 0.4731, 0.0218], ["O", 0.1617, 0.7425, 0.4833], ["Hf", 0.5768, 0.4659, 0.5693], ["Hf", 0.2967, 0.6391, 0.5529], ["O", 0.6881, 0.2782, 0.1646], ["O", 0.7262, 0.7858, 0.3198], ["O", 0.9337, 0.3891, 0.0496], ["O", 0.4342, 0.6578, 0.4321]]}, "structure_after_r2scan": {"lattice_angstrom": [[11.309, -0.125, -0.02], [-0.125, 11.263, -0.071], [-0.02, -0.071, 10.972]], "sites_fractional": [["Dy", 0.4067, 0.9588, 0.0813], ["Dy", 0.1104, 0.4622, 0.2659], ["Dy", 0.2038, 0.8036, 0.8095], ["Hf", 0.011, 0.6605, 0.577], ["Hf", 0.463, 0.7827, 0.3031], ["O", 0.5866, 0.1203, 0.4245], ["O", 0.7709, 0.2486, 0.9329], ["Dy", 0.8221, 0.4351, 0.809], ["O", 0.8066, 0.0819, 0.7054], ["O", 0.2359, 0.4947, 0.4354], ["O", 0.5051, 0.647, 0.1973], ["O", 0.5487, 0.8721, 0.4439], ["O", 0.26, 0.5697, 0.1895], ["Dy", 0.4547, 0.0163, 0.5257], ["O", 0.5899, 0.6276, 0.6582], ["O", 0.8453, 0.9781, 0.9271], ["O", 0.7566, 0.8396, 0.6889], ["O", 0.0465, 0.8386, 0.2359], ["Hf", 0.8922, 0.9321, 0.6081], ["O", 0.5525, 0.4121, 0.4002], ["Hf", 0.828, 0.4438, 0.3876], ["O", 0.5608, 0.8837, 0.1821], ["Dy", 0.3999, 0.0836, 0.8248], ["O", 0.3207, 0.8172, 0.969], ["Dy", 0.8951, 0.7847, 0.8818], ["O", 0.4209, 0.1025, 0.2163], ["Dy", 0.1752, 0.7318, 0.102], ["Dy", 0.6873, 0.7385, 0.5231], ["O", 0.3101, 0.8467, 0.2483], ["O", 0.0267, 0.6023, 0.169], ["O", 0.4843, 0.2567, 0.8732], ["O", 0.0546, 0.0932, 0.7767], ["O", 0.0629, 0.8432, 0.9691], ["O", 0.2807, 0.2169, 0.7112], ["O", 0.5512, 0.0477, 0.6908], ["Hf", 0.8567, 0.2485, 0.1236], ["Dy", 0.6926, 0.9826, 0.3157], ["O", 0.2755, 0.1035, 0.9977], ["O", 0.461, 0.3897, 0.1351], ["O", 0.9337, 0.5345, 0.6721], ["Dy", 0.6798, 0.1922, 0.5923], ["O", 0.8083, 0.2831, 0.4693], ["O", 0.6375, 0.7777, 0.9135], ["O", 0.9729, 0.5509, 0.4142], ["Dy", 0.2495, 0.1802, 0.1967], ["Dy", 0.5994, 0.36, 0.0012], ["Dy", 0.1636, 0.9163, 0.3762], ["Dy", 0.1474, 0.2279, 0.9199], ["O", 0.0967, 0.074, 0.2623], ["O", 0.2412, 0.3883, 0.8544], ["Dy", 0.9576, 0.1564, 0.4011], ["O", 0.2769, 0.0554, 0.4771], ["O", 0.9329, 0.5939, 0.8983], ["O", 0.6842, 0.3754, 0.6837], ["O", 0.3336, 0.3052, 0.3265], ["O", 0.85, 0.7453, 0.0853], ["Dy", 0.0866, 0.5027, 0.816], ["Dy", 0.495, 0.6752, 0.8178], ["Hf", 0.8978, 0.1472, 0.8516], ["O", 0.7258, 0.5485, 0.4877], ["O", 0.464, 0.4941, 0.8846], ["O", 0.9461, 0.3217, 0.2786], ["O", 0.8903, 0.7751, 0.4977], ["O", 0.9868, 0.1538, 0.0213], ["Dy", 0.5283, 0.2508, 0.2824], ["Hf", 0.1645, 0.0914, 0.6292], ["Dy", 0.9071, 0.7153, 0.2953], ["Hf", 0.8785, 0.5514, 0.0693], ["O", 0.2695, 0.9726, 0.7168], ["O", 0.185, 0.3369, 0.0997], ["O", 0.7944, 0.5415, 0.2365], ["O", 0.0041, 0.8059, 0.7079], ["O", 0.1113, 0.2323, 0.5165], ["O", 0.361, 0.7407, 0.6949], ["O", 0.7178, 0.5159, 0.9769], ["O", 0.8438, 0.0807, 0.2173], ["O", 0.0427, 0.9965, 0.5229], ["Dy", 0.6586, 0.7271, 0.1065], ["Dy", 0.2852, 0.3217, 0.5108], ["Dy", 0.4088, 0.5022, 0.3007], ["Hf", 0.3983, 0.3605, 0.7654], ["O", 0.5253, 0.009, 0.9432], ["O", 0.8126, 0.0158, 0.4705], ["O", 0.4816, 0.2915, 0.605], ["O", 0.1578, 0.6164, 0.6789], ["O", 0.9795, 0.3169, 0.8158], ["O", 0.1937, 0.6141, 0.9393], ["Dy", 0.6689, 0.9583, 0.831], ["Dy", 0.9792, 0.9732, 0.1066], ["O", 0.3864, 0.4882, 0.6268], ["Dy", 0.3115, 0.4752, 0.0241], ["O", 0.1627, 0.7415, 0.4816], ["Hf", 0.5773, 0.4656, 0.5729], ["Hf", 0.295, 0.6378, 0.5553], ["O", 0.6885, 0.2804, 0.1675], ["O", 0.7287, 0.7879, 0.312], ["O", 0.9337, 0.3921, 0.0489], ["O", 0.43, 0.659, 0.433]]}, "run_times": ["r²SCAN and HSE06 on the channel in our DFT code, 2 runs (3 to 12 atoms): 8 to 30 s each on 16 vCPUs (AMD EPYC, Intel Xeon).", "melt, quench and vibrations of the glass with PET-MAD, 6 runs (98 atoms): 1,525 to 2,389 s each on 4 vCPUs (AMD EPYC).", "r²SCAN relaxation of the glass in our DFT code, 6 runs (98 atoms): 122 to 829 s each on 16 vCPUs (AMD EPYC).", "levels of the glass in our DFT code, once with HSE06 and twice with dielectric-dependent PBE0, 6 runs (98 atoms): 315 to 816 s each on 16 vCPUs (AMD EPYC, Intel Xeon).", "melt and quench of the film with PET-MAD, 16 runs (118 atoms): 1,806 to 2,232 s each on 4 vCPUs (AMD EPYC).", "relaxation of the sheet on the film with PET-MAD and D3, 16 runs (154 atoms): 450 to 944 s each on 4 vCPUs (AMD EPYC).", "r²SCAN+rVV10 relaxation of the stack in our DFT code, 16 runs (154 atoms): 80 to 267 s each on 16 vCPUs (AMD EPYC, Intel Xeon)."]}